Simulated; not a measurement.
{"formula": "Sb2Se3", "space_group": "Pnma", "property": "relaxed structure and ground state", "method": {"name": "PBEsol", "program": "dft", "in_general": "The crystal is relaxed with density functional theory in a plane-wave PAW code, using PBEsol, a GGA functional, with spin. DFT starts from a learned potential's guess (PET-MAD or PET-OMat) where that lies near the starting structure, and from the starting structure too where the guess goes far. A few collinear magnetic orders are tried wherever a moment survives, and the relaxation keeps the starting symmetry unless such an order lowers it. All this is at 0 K, for perfectly ordered crystals, without zero-point energy, spin–orbit coupling, a Hubbard U or long-range dispersion forces."}, "structure": {"cell": {"a": 11.801, "b": 3.979, "c": 11.321}, "sites": [["Sb", "4c", 0.0238, 0.25, 0.1709], ["Sb", "4c", 0.3506, 0.25, 0.9621], ["Se", "4c", 0.0534, 0.25, 0.6326], ["Se", "4c", 0.2143, 0.25, 0.3039], ["Se", "4c", 0.3707, 0.25, 0.5521]], "relaxed_in": "PBEsol", "starting_structure": "a measured one from the Crystallography Open Database", "before_relaxation": {"space_group": "Pnma", "cell": {"a": 11.68, "b": 3.98, "c": 11.58}, "sites": [["Sb", "4c", 0.0305, 0.25, 0.172], ["Sb", "4c", 0.3522, 0.25, 0.9603], ["Se", "4c", 0.0534, 0.25, 0.6268], ["Se", "4c", 0.2132, 0.25, 0.3065], ["Se", "4c", 0.3698, 0.25, 0.5566]]}}, "values": {"volume_Å3_per_atom": 26.58, "density_g_per_cm3": 6.0, "formation_energy_eV_per_atom": -0.257, "band_gap_eV": 0.77, "least_direct_gap_eV": 0.77, "magnetic_order": "none"}, "measured": ["Measured at an unlisted temperature: a = 11.680 Å, b = 3.980 Å and c = 11.580 Å (Zeitschrift für anorganische und allgemeine Chemie 263, 280, 1953; COD 1537807). The relaxed volume is 1.2% smaller. In the measured cell, the relaxed fractional coordinates put every atom within 0.08 Å of its measured place."], "notes_on_the_results": {"notes": ["Relaxed Sb₂Se₃: space group Pnma, 20 atoms in the primitive cell, 26.58 Å³ per atom, 6.00 g/cm³", "Neighbours: Sb1 has 6 Se (3 at 2.71, 1 at 3.10 and 2 at 3.12 Å) [1 more Se at 3.66 Å]. Sb2 has 7 Se (5 at 2.62 to 2.99 and 2 at 3.44 Å). Se1 has 5 Sb (1 at 2.62, 2 at 2.99 and 2 at 3.12 Å). Se2 has 3 Sb (1 at 2.71 and 2 at 2.78 Å). Se3 has 5 Sb (2 at 2.71, 1 at 3.10 and 2 at 3.44 Å, the nearest two 95° apart). The shortest Sb–Sb distance is 3.98 Å.", "The strongest bonds, judged by their lengths, form layers, and the shortest contact between those is Se–Se at 3.36 Å.", "Formation energy: −0.257 eV per atom, from rhombohedral Sb (space group R-3m) and trigonal Se (space group P3_121).", "Magnetism: no moments survive from a start with parallel spins.", "Band gap (PBEsol): 0.77 eV, direct, at a point near k = (0, 0, 0.22). Here k is in the reciprocal axes of the conventional cell."]}, "run_times": {"this_calculation": ["PBEsol single point (20 atoms, 20 k-points, spin-polarised): 63 s on 4 vCPUs (Intel Xeon).", "PBEsol relaxation, 3 runs (20 atoms): from 18 s (84 k-points, 2 steps) to 90 s (40 k-points, 5 steps) on 16 vCPUs (Intel Xeon), summing to 2.8 min.", "PBEsol single point with band energies, 2 runs (20 atoms, 40 k-points): 17 s (bands at 31 k-points) and 18 s (bands at 66 k-points) on 16 vCPUs (Intel Xeon).", "PBEsol single point with band energies (20 atoms, 40 k-points, bands at 6 k-points): 27 s on 4 vCPUs (Intel Xeon).", "Together these used 60 vCPU-minutes."]}}